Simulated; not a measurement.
{"material": "A free film of rock salt (Fm-3m) MgO with (100) faces, 7 layers of cations thick, in a 3×3 cell, at its crystal's own lattice, bare, doped with 1 × (1 Be for Mg) in the cell", "series": ["A free film of rock salt (Fm-3m) MgO with (100) faces, 7 layers of cations thick, in a 3×3 cell, at its crystal's own lattice, bare, doped with 1 × (a dopant's neutral group) in the cell. What changes is the dopant."], "method": "Plane-wave PAW DFT in VASP 6.6.1, with static nuclei and a 600 eV cutoff, on a neutral periodic film of Mg62BeO63 with 14 Å of vacuum and a dipole correction. It was cut from the crystal's r²SCAN+rVV10 structure (indexed on a cell of 4.187, 4.187 and 4.187 Å at 90.0°, 90.0° and 90.0°), with a face of 8.882 × 8.882 Å at 90.0°. Energies are on a 1×2 k-mesh that is shifted off Γ. Levels are on a 2×2 one with Γ, which can miss a band's edge, and so are HSE06's energies, as differences from r²SCAN+rVV10's. One-shot HSE06 is HSE06's energy and levels on r²SCAN+rVV10's orbitals, without self-consistency. There is no vibrational energy, substrate or electrode. The cell has 63 cation sites, 9 in each layer, so the dopants aren't dilute. At each depth the learned potential PET-MAD, with an electrostatic term of ours, searched their sites and surroundings, from the undoped film's r²SCAN+rVV10 structure. The dopants stay in the named layers of cations, or for an anion beside them, and anything that only balances their charge may lie about a layer further. The middle is only 3 layers under a face's, so it isn't the bulk. r²SCAN+rVV10 relaxed the lowest few, with every atom free and steps from PET-MAD, and the other functionals' values are single points on the lowest that keeps the phase, or failing that the lowest. For the solution energy the undoped film takes up 1 cation of wurtzite BeO and gives off 1 cation of rock-salt MgO. By our own mark, a doped film keeps its phase if the bonds of the half of its cations that lie furthest from the dopants are, as vectors, within 0.16 Å of the undoped film's on average.", "known_errors": ["r²SCAN+rVV10's segregation energies, against 4 estimated from annealed surfaces (Y in ZrO2 and Al2O3, Ca in MgO and Mg in Al2O3): 143% off on average (our mark is 50%), and 3 are too large in size; 4 of 4 have the right sign. This missed our marks. Their trends across dopants, and the solution energies, are unchecked.", "The crystals' ionisation energies in HSE06, one-shot or self-consistent, against 9 from photoemission on oxides and GaN: 7% off on average (our mark is 10%), and 3 are too large in size; the changes between them are 71% off (mark 50%), and 24 of 27 go the right way. This missed our marks.", "A search with twice the effort, from another seed, found a lower form, by over 0.05 eV a cell, in 3 of 35 of the dopants' depths that keep their phase. The largest gain was 1.05 eV a cell, or 70% of their mean solution energy.", "In PBEsol, Quantum ESPRESSO's energies for each area differ from VASP's by 1.1% on average, in 82 of our bare films.", "On average over the 12 of our bare MgO films that had both, one-shot HSE06 differs from self-consistent HSE06 by 0.3% in the energy for each area, +0.18 eV (+3.1%) in the ionisation energy and +0.05 eV (+1.3%) in the gap.", "A dopant's own empty level may be further off. One-shot gaps are wider than self-consistent ones by 10% in TiO2, 32% in CeO2, and within 5% of them in our other compounds that had both.", "A doped film often has several nearly tied forms, and which is lowest can change the vacuum's step by 1 eV, or as much as its whole size."], "thickness_at_the_crystal's_density_nm": 1.47, "segregation_energy_eV_per_Be": {"about": "The film's energy with the dopants there, over that with them in its middle.", "in the top layer": {"r²SCAN+rVV10": -0.229, "r²SCAN": -0.221, "PBEsol": -0.16, "LDA": -0.23, "one-shot HSE06": -0.221, "methods_agree_on_the_sign": "yes"}, "in the second layer": {"r²SCAN+rVV10": -0.084, "r²SCAN": -0.078, "PBEsol": -0.051, "LDA": -0.105, "one-shot HSE06": -0.071, "methods_agree_on_the_sign": "yes"}}, "about_the_edges": "Against the vacuum beside each face. The film's own edges are its last filled and first empty levels, wherever in the film they lie.", "the_undoped_film's_own_edges_eV": {"r²SCAN+rVV10": {"top": {"ionisation_energy": 5.47, "electron_affinity": 1.21}, "bottom": {"ionisation_energy": 5.47, "electron_affinity": 1.21}, "gap": 4.26}, "one-shot HSE06": {"top": {"ionisation_energy": 6.25, "electron_affinity": 1.16}, "bottom": {"ionisation_energy": 6.25, "electron_affinity": 1.16}, "gap": 5.09}}, "about_the_sites": "Coordinations are Hoppe's effective ones, with their weighted bond lengths, and charges are Bader's.", "with_the_dopants": {"in the top layer": {"search": "PET-MAD relaxed 178 starts, of which 0 left the phase, and r²SCAN+rVV10 relaxed 1. Of PET-MAD's starts, 4 came from the forms that like dopants or hosts take.", "r²SCAN+rVV10_change_in_the_bonds_far_from_them_A": 0.0, "that_change_in_each_layer_from_the_top_A": [0.16, 0.05, 0.02, 0.0, 0.0, 0.0, 0.0], "solution_energy_eV_per_Be": {"r²SCAN+rVV10": 1.532, "r²SCAN": 1.523, "PBEsol": 1.487, "LDA": 1.516, "one-shot HSE06": 1.533, "methods_agree_on_the_sign": "yes"}, "change_from_the_undoped_film_in_the_top's_vacuum_over_the_bottom's_eV": {"r²SCAN+rVV10": 0.27, "r²SCAN": 0.27, "PBEsol": 0.26, "LDA": 0.26}, "the_film's_own_edges_eV": {"r²SCAN+rVV10": {"top": {"ionisation_energy": 5.21, "electron_affinity": 1.46}, "bottom": {"ionisation_energy": 4.94, "electron_affinity": 1.19}, "gap": 3.75}, "one-shot HSE06": {"top": {"ionisation_energy": 6.03, "electron_affinity": 1.41}, "bottom": {"ionisation_energy": 5.76, "electron_affinity": 1.14}, "gap": 4.62}}, "r²SCAN+rVV10_sites": [{"what": "Be", "depth_under_the_top_layer_A": 0.32, "coordination": 3.0, "bond_A": 1.644, "bader_charge_e": 1.74}]}, "in the second layer": {"search": "PET-MAD relaxed 178 starts, of which 0 left the phase, and r²SCAN+rVV10 relaxed 3. Of PET-MAD's starts, 4 came from the forms that like dopants or hosts take. The others ended +0.00 and +0.04 eV from this one.", "r²SCAN+rVV10_change_in_the_bonds_far_from_them_A": 0.0, "that_change_in_each_layer_from_the_top_A": [0.06, 0.12, 0.04, 0.01, 0.0, 0.0, 0.0], "solution_energy_eV_per_Be": {"r²SCAN+rVV10": 1.677, "r²SCAN": 1.665, "PBEsol": 1.597, "LDA": 1.641, "one-shot HSE06": 1.683, "methods_agree_on_the_sign": "yes"}, "change_from_the_undoped_film_in_the_top's_vacuum_over_the_bottom's_eV": {"r²SCAN+rVV10": -0.32, "r²SCAN": -0.32, "PBEsol": -0.29, "LDA": -0.29}, "the_film's_own_edges_eV": {"r²SCAN+rVV10": {"top": {"ionisation_energy": 5.17, "electron_affinity": 1.19}, "bottom": {"ionisation_energy": 5.48, "electron_affinity": 1.5}, "gap": 3.98}, "one-shot HSE06": {"top": {"ionisation_energy": 5.96, "electron_affinity": 1.14}, "bottom": {"ionisation_energy": 6.27, "electron_affinity": 1.45}, "gap": 4.82}}, "r²SCAN+rVV10_sites": [{"what": "Be", "depth_under_the_top_layer_A": 1.76, "coordination": 3.0, "bond_A": 1.673, "bader_charge_e": 1.74}]}, "in the middle": {"search": "PET-MAD relaxed 178 starts, of which 0 left the phase, and r²SCAN+rVV10 relaxed 1. Of PET-MAD's starts, 4 came from the forms that like dopants or hosts take.", "r²SCAN+rVV10_change_in_the_bonds_far_from_them_A": 0.01, "that_change_in_each_layer_from_the_top_A": [0.0, 0.01, 0.04, 0.12, 0.04, 0.02, 0.01], "solution_energy_eV_per_Be": {"r²SCAN+rVV10": 1.76, "r²SCAN": 1.744, "PBEsol": 1.647, "LDA": 1.746, "one-shot HSE06": 1.754, "methods_agree_on_the_sign": "yes"}, "change_from_the_undoped_film_in_the_top's_vacuum_over_the_bottom's_eV": {"r²SCAN+rVV10": 0.32, "r²SCAN": 0.32, "PBEsol": 0.3, "LDA": 0.3}, "the_film's_own_edges_eV": {"r²SCAN+rVV10": {"top": {"ionisation_energy": 5.49, "electron_affinity": 1.51}, "bottom": {"ionisation_energy": 5.16, "electron_affinity": 1.19}, "gap": 3.98}, "one-shot HSE06": {"top": {"ionisation_energy": 6.28, "electron_affinity": 1.46}, "bottom": {"ionisation_energy": 5.95, "electron_affinity": 1.14}, "gap": 4.82}}, "r²SCAN+rVV10_sites": [{"what": "Be", "depth_under_the_top_layer_A": 6.56, "coordination": 3.0, "bond_A": 1.684, "bader_charge_e": 1.75}]}}, "r²SCAN+rVV10_structure_with_the_dopants_in_the_top_layer": {"cell_A": [[8.882, 0.0, 0.0], [0.0, 8.882, 0.0], [0.0, 0.0, 26.6]], "fractional_positions": {"O": "0.9980 0.6692 0.7374; 0.3282 0.3374 0.7369; 0.3283 0.0010 0.7368; 0.3300 0.6692 0.7365; 0.6641 0.6693 0.7363; 0.6568 0.3451 0.7363; 0.6569 0.9935 0.7363; 0.9917 0.0170 0.7336; 0.9917 0.3213 0.7336; 0.8393 0.1690 0.6617; 0.5012 0.1690 0.6573; 0.1652 0.5028 0.6570; 0.1652 0.8353 0.6570; 0.8333 0.5021 0.6569; 0.8333 0.8359 0.6569; 0.4976 0.8347 0.6564; 0.4975 0.5034 0.6564; 0.1683 0.1690 0.6561; 0.6683 0.3341 0.5792; 0.6684 0.0033 0.5792; 0.9997 0.6687 0.5784; 0.6664 0.6687 0.5783; 0.9996 0.3348 0.5783; 0.9997 0.0027 0.5783; 0.3336 0.3355 0.5783; 0.3337 0.0019 0.5783; 0.3325 0.6687 0.5781; 0.5007 0.1684 0.4999; 0.5005 0.5015 0.4998; 0.5005 0.8353 0.4998; 0.8333 0.5015 0.4997; 0.8333 0.8353 0.4997; 0.8336 0.1684 0.4997; 0.1669 0.1684 0.4996; 0.1667 0.5016 0.4996; 0.1667 0.8352 0.4996; 0.3337 0.6682 0.4210; 0.3337 0.0016 0.4210; 0.3337 0.3348 0.4210; 0.6669 0.6682 0.4210; 0.6669 0.0016 0.4210; 0.6669 0.3348 0.4210; 0.0001 0.6682 0.4210; 0.0002 0.0016 0.4209; 0.0002 0.3348 0.4209; 0.1669 0.5014 0.3424; 0.1669 0.8347 0.3424; 0.5003 0.8347 0.3424; 0.5003 0.5014 0.3424; 0.1670 0.1680 0.3424; 0.5003 0.1680 0.3424; 0.8336 0.5014 0.3424; 0.8336 0.8347 0.3424; 0.8336 0.1680 0.3424; 0.0003 0.6680 0.2626; 0.3336 0.6680 0.2626; 0.3336 0.3347 0.2626; 0.3336 0.0013 0.2626; 0.0003 0.3347 0.2626; 0.0003 0.0013 0.2626; 0.6669 0.6680 0.2626; 0.6669 0.3347 0.2626; 0.6669 0.0013 0.2626", "Mg": "0.5130 0.1693 0.7367; 0.8250 0.8411 0.7356; 0.8250 0.4974 0.7356; 0.4967 0.5039 0.7354; 0.4968 0.8347 0.7354; 0.1751 0.1692 0.7346; 0.1656 0.8350 0.7346; 0.1656 0.5034 0.7346; 0.6663 0.3360 0.6596; 0.6663 0.0021 0.6596; 0.6650 0.6690 0.6577; 0.9971 0.6690 0.6577; 0.3351 0.3354 0.6575; 0.3351 0.0027 0.6575; 0.3327 0.6690 0.6569; 0.0027 0.3393 0.6554; 0.0026 0.9987 0.6554; 0.5011 0.1687 0.5790; 0.5002 0.5018 0.5787; 0.5002 0.8356 0.5787; 0.8323 0.5024 0.5785; 0.8323 0.8350 0.5785; 0.8334 0.1687 0.5783; 0.1684 0.1687 0.5781; 0.1671 0.8347 0.5781; 0.1671 0.5027 0.5781; 0.6669 0.3349 0.4998; 0.6669 0.0019 0.4998; 0.6667 0.6684 0.4997; 0.3339 0.0018 0.4997; 0.3339 0.3350 0.4997; 0.9998 0.6684 0.4997; 0.3337 0.6684 0.4997; 0.0001 0.0017 0.4996; 0.0001 0.3350 0.4996; 0.5004 0.1682 0.4210; 0.5003 0.8349 0.4210; 0.5003 0.5014 0.4210; 0.8335 0.8349 0.4210; 0.1669 0.8349 0.4210; 0.8335 0.5015 0.4210; 0.1669 0.5015 0.4210; 0.1670 0.1682 0.4210; 0.8335 0.1682 0.4210; 0.3336 0.6680 0.3421; 0.0002 0.6680 0.3421; 0.3336 0.0014 0.3421; 0.3336 0.3347 0.3421; 0.6669 0.6680 0.3421; 0.0002 0.0014 0.3421; 0.6669 0.0014 0.3421; 0.0002 0.3347 0.3421; 0.6669 0.3347 0.3421; 0.1669 0.5013 0.2642; 0.1669 0.8347 0.2642; 0.1669 0.1680 0.2642; 0.8336 0.8347 0.2642; 0.8336 0.5013 0.2642; 0.5002 0.8347 0.2642; 0.5002 0.5013 0.2642; 0.5003 0.1680 0.2642; 0.8336 0.1680 0.2642", "Be": "0.8946 0.1691 0.7216"}}, "run_times": ["a crystal's r²SCAN+rVV10 relaxation in VASP, with steps from PET-MAD, 2 runs (2 to 4 atoms): 89 to 130 s each on 8 vCPUs (AMD EPYC).", "a search of the faces with the learned potential PET-MAD, 4 runs (14 to 126 atoms): 60 to 1,015 s each on 16 vCPUs (AMD EPYC, Intel Xeon).", "a film's r²SCAN+rVV10 relaxation in VASP, with steps from PET-MAD (14 atoms): 267 s on 8 vCPUs (AMD EPYC).", "a film's r²SCAN+rVV10 relaxation in VASP, with steps from PET-MAD, 6 runs (126 atoms): 732 to 1,122 s each on 32 vCPUs (AMD EPYC, Intel Xeon).", "a search of the dopants' sites with the learned potential PET-MAD, 6 runs (126 atoms): 154 to 256 s each on 32 vCPUs (AMD EPYC, Intel Xeon).", "a search of the dopants' sites with the learned potential PET-MAD, 3 runs (126 atoms): 66 to 91 s each on 8 vCPUs (AMD EPYC).", "a film's single points in VASP, in r²SCAN+rVV10, r²SCAN, PBEsol and the LDA, with Bader's charges by critic2, 4 runs (126 atoms): 1,231 to 1,449 s each on 32 vCPUs (AMD EPYC, Intel Xeon).", "a film's one-shot HSE06 single point in VASP, after one in r²SCAN+rVV10, 4 runs (126 atoms): 1,161 to 2,293 s each on 32 vCPUs (AMD EPYC, Intel Xeon).", "a crystal's single points in VASP, in r²SCAN+rVV10, r²SCAN, PBEsol and the LDA, with Bader's charges by critic2 (18 atoms): 185 s on 16 vCPUs (AMD EPYC).", "a crystal's one-shot HSE06 single point in VASP, after one in r²SCAN+rVV10 (18 atoms): 142 s on 16 vCPUs (AMD EPYC).", "a crystal's single points in VASP, in r²SCAN+rVV10, r²SCAN, PBEsol and the LDA, with Bader's charges by critic2, 2 runs (2 to 4 atoms): 95 to 153 s each on 8 vCPUs (AMD EPYC).", "a crystal's one-shot HSE06 single point in VASP, after one in r²SCAN+rVV10, 2 runs (2 to 4 atoms): 71 to 135 s each on 8 vCPUs (AMD EPYC)."]}